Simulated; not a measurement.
{"formula": "BaPb2As2", "space_group": "R-3m", "property": "orbital make-up of the electronic states", "method": {"name": "r²SCAN+rVV10, with Löwdin's projections of the states", "program": "our DFT code", "known_error": "In our tests on 61 crystals, our DFT code and VASP agreed within 0.05 eV on a centre and 1 point on a share nine times in ten, but another choice of orbitals often changes a share by 10 to 60% of itself, and typically moves a centre by 0.1 eV, or by 0.3 for an early metal's d and 0.7 for a metal's p."}, "notes": ["Our DFT code projects the states on free atoms' orbitals, made orthogonal by Löwdin's method, and our own script averages over energy, so counts and shares are approximate.", "A shell's centre is the mean energy of the middle 80% of its filled states, over all its element's atoms, and its marks are the means around their 10% and 90% points. Its count includes its share of the bonds, so a formally empty shell has one too.", "Energies are from the Fermi level, and states are counted down to −17 eV. A shell may have gaps between its marks, so its centre is a mean and needn't be a level. Weight in a distant band can pull a mark far out, and the centre too.", "Densities of states are of both spins, and are converged to about 5%, except beside narrow peaks and in dips. Those at the Fermi level are averaged over about 0.1 eV, so beside a steep edge they take in its tail.", "The rest of the states lies in shells that aren't named, such as most elements' outer s, or in no orbital, as between the atoms. Most metals' empty p shells aren't projected on, so their neighbours' counts and shares take in part of that weight.", "The empty d shell of Ba is projected on for the shares, and not for the counts.", "The d shell of Ba is wide enough to take in part of the neighbours' states, so its weight at the Fermi level can be too high.", "These states are calculated without spin–orbit coupling, which would split Ba 5p and Pb 6p.", "The remaining notes are on the crystal's structure and ground state.", "The ground state's two gaps alone don't show whether spin–orbit coupling has inverted the bands."], "caution": "The crystal's structure or ground state is in some doubt; see the notes after the results.", "values": {"filled_shells": {"Ba 5p": {"electrons_per_atom": 6.0, "centre_eV": -13.76, "lower_mark_eV": -14.1, "upper_mark_eV": -12.7}, "Pb 6s": {"electrons_per_atom": 1.8, "centre_eV": -8.31, "lower_mark_eV": -11.3, "upper_mark_eV": -3.5}, "Pb 6p": {"electrons_per_atom": 2.0, "centre_eV": null, "lower_mark_eV": null, "upper_mark_eV": -1.5}, "As 4s": {"electrons_per_atom": 1.7, "centre_eV": -10.51, "lower_mark_eV": -12.3, "upper_mark_eV": -7.5}, "As 4p": {"electrons_per_atom": 4.1, "centre_eV": -2.38, "lower_mark_eV": -5.8, "upper_mark_eV": -1.2}}, "states_at_the_fermi_level_per_eV_per_atom": 0.004, "mean_states_per_eV_per_atom_in_ranges_from_the_fermi_level": {"−1.5 to 0 eV": 0.3, "−0.3 to 0 eV": 0.016, "0 to 0.3 eV": 0.013, "0 to 1.5 eV": 0.24}, "shares_at_the_fermi_level_percent": {"As 4p": 58, "Pb 6p": 18, "Pb 6s": 13, "As 4s": 5, "Ba 5d": 3, "the rest": 4}, "states_at_the_fermi_level_per_eV_per_atom_of_its_element": {"Ba 5d": 0.001, "Pb 6s": 0.001, "Pb 6p": 0.002, "As 4s": 0.0, "As 4p": 0.005}}, "structure": {"cell": {"a": 4.374, "c": 28.648}, "sites": [["Ba", "3a", 0, 0, 0], ["Pb", "6c", 0, 0, 0.2124], ["As", "6c", 0, 0, 0.4057]], "relaxed_in": "r²SCAN+rVV10", "starting_structure": "a calculated one, made by putting other elements into a structure from the Materials Project or the Crystallography Open Database and relaxing it with the learned potential PET-OMat"}, "ground_state": {"method": "r²SCAN+rVV10", "program": "our DFT code", "energy_above_hull_meV_per_atom": 0, "magnetic_order": "none"}, "notes_on_the_results": {"notes": ["Part of Pb 6p lies far down, among the s bands, which pull its lower mark down to −10.0 eV, and can pull its centre too, which comes out at −3.34 eV, so neither is given as a value.", "Within 1.5 eV of the Fermi level the density of states, per eV and atom and averaged over about 0.1 eV, is highest (0.75) at −1.45 eV. Within 1.5 eV of the Fermi level it is lowest (0.002) at +0.05 eV.", "The remaining notes are on the crystal's structure and ground state.", "The ground state's bands, in r²SCAN+rVV10, touch or overlap only slightly, and that functional can close a real gap."]}, "run_times": {"this_property": ["Our DFT code, r²SCAN+rVV10 single point with density of states, 2 runs (5 atoms, 10×10×10 k-mesh, 18×18×18 k-mesh for the density of states): 28 to 31 s each on 16 vCPUs (Intel Xeon).", "Of these, the runs added for the analysis of the shells (methods run: r²SCAN+rVV10) used 8.3 vCPU-minutes.", "Of these, the runs added for the analysis of the Fermi level (methods run: r²SCAN+rVV10) used 7.5 vCPU-minutes.", "A calculation may also rest on runs that weren't added for it."]}}